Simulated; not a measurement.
{"formula": "Ba2Fe2O5", "space_group": "Imma", "property": "band gap and magnetic moments under pressure", "method": {"name": "r²SCAN+U (U = 2.5 eV on Fe), from cells of slightly less and more volume with the shape and atoms relaxed, at 0 K", "program": "dft", "known_error": "In our tests of r²SCAN on nine mostly stiff crystals without moments, the gap's dE/d ln V was on average 1.0 eV from the measured one and its dE/dP 7 meV per GPa, though a soft crystal's error per GPa can be many times that, and those tests say nothing of a magnet's slopes."}, "notes": ["The remaining notes are on the crystal's structure and ground state.", "In our tests on oxides, the gap in r²SCAN with a U missed measured ones by 0.5 eV on average, and was about as often too wide as too narrow.", "r²SCAN+U can choose the wrong magnetic order, or give one to a crystal that really has none."], "caution": "Some of these results are doubtful; see the notes after them.", "structure": {"cell": {"a": 5.795, "b": 15.535, "c": 5.885}, "sites": [["Ba", "8h", 0, 0.1163, 0.5003], ["Fe", "4a", 0, 0, 0], ["Fe", "4e", 0, 0.25, 0.0528], ["O", "4c", 0.25, 0.25, 0.25], ["O", "8g", 0.25, 0.0078, 0.25], ["O", "8h", 0, 0.1375, 0.9451]], "relaxed_in": "r²SCAN+U (U = 2.5 eV on Fe)", "starting_structure": "a calculated one from the Materials Project"}, "values": {"gap_slope_with_pressure_meV_per_GPa": null, "gap_slope_with_log_volume_eV": null, "least_direct_gap_slope_with_log_volume_eV": null, "log_moment_slope_with_log_volume": 0.09, "hydrostatic_bulk_modulus_GPa": 113}, "ground_state": {"method": "r²SCAN+U", "program": "dft", "energy_above_hull_meV_per_atom": 22, "band_gap_eV": 2.22, "magnetic_order": "antiferromagnetic"}, "notes_on_the_results": {"notes": ["With 2% less and more volume (steps of 0.02 in ln V), and the shape and atoms relaxed, in the same magnetic order, the pressure changes by +2.36 and −2.16 GPa, which is a bulk modulus of 113 GPa. Each 1% of volume changes a by 0.33%, b by 0.35% and c by 0.32%.", "The r²SCAN+U gap changes by −51 meV when squeezed and by +39 meV when stretched. Those make no single slope. The squeezed side alone gives a dE/d ln V of 2.53 eV and the stretched side 1.94, and neither counts as a result.", "The least direct gap changes by −51 meV when squeezed and by +39 meV when stretched. Those make no single slope. The squeezed side alone gives a dE/d ln V of 2.53 eV and the stretched side 1.94, and neither counts as a result.", "The integral of the spin density's size, which is 0.98 μB per atom, changes by −0.18% when squeezed and by +0.17% when stretched, so d ln m/d ln V is 0.09.", "The remaining notes are on the crystal's structure and ground state.", "The crystal's relaxation began in space group Ima2 with 18 atoms in the primitive cell, and ended within 0.03 Å of the higher symmetry of space group Imma.", "The crystal lies 22 meV per atom above another structure of this formula, one from the Materials Project in space group P2_1/c."]}, "run_times": {"this_property": ["r²SCAN+U relaxation in a fixed cell, 6 runs (36 atoms, 80 k-points, spin-polarised): from 47 s (2 steps) to 94 s (4 steps) on 16 vCPUs (AMD EPYC), summing to 6.7 min.", "r²SCAN+U single point with band energies, 3 runs (36 atoms, 80 k-points, spin-polarised): from 64 s (bands at 26 k-points) to 73 s (bands at 45 k-points) on 16 vCPUs (AMD EPYC), summing to 3.4 min.", "Together these used 2.7 vCPU-hours."]}}